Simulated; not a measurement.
{"step": "Ni(CH2CHCH2)(Cp)* → Ni(CH2CHCH2)* + (Cp)*", "abbreviations": {"Cp": "cyclopentadienyl, C5H5"}, "face": "δ-Ni₂Si(100)", "about": "Part of a network of reactions for the thermal atomic layer deposition of Ni2Si on itself. The slab was cut from the crystal at rev-vdW-DF2's lattice (a = 5.016, b = 3.715, c = 7.040 Å), and is 6.9 Å thick, with its lowest 44% of atoms held and Ni outermost. In rev-vdW-DF2 it had the lowest surface energy, by only 1 to 3%, of 57 endings of 9 low-index faces that aren't polar, each in its smallest cell, at chemical potentials midway between those of the film's equilibria with its two neighbouring solids. In rev-vdW-DF2's tests of this slab with Cl, CO and an adatom, a finer k-mesh than the energies' moved an energy of adsorption by up to 0.007 eV (0.5%), a wider cell (where the site was the same) by 0.009 eV (0.7%), and more held layers by 0.07 eV (5.0%), where the percentages are of those energies' mean size. The film is taken to be this form of the crystal, though it may grow in another, or be amorphous.", "method": "Plane-wave PAW DFT in our DFT code. rev-vdW-DF2 made the structures and vibrations, from starts that learned potentials proposed, and r²SCAN+rVV10, optB88-vdW and RPBE are single points on those structures. optB88-vdW is close kin to rev-vdW-DF2, so their agreement shows little, and RPBE has no dispersion, so it binds large fragments too weakly. A star marks what is adsorbed. Each fragment is alone in its cell on a clean face, where a film that grows is crowded and rough. Energies are electronic, with no zero-point energy unless they say so. The slab is Ni48Si24, with its lowest 32 atoms held, in a cell of 1.05 nm² by 22.5 Å, with a dipole correction. Its k-mesh is 2×2 shifted for structures and 3×3 for energies, which are extrapolated from a Gaussian smearing of 0.2 eV. Each energy had a search for lower electronic states. rev-vdW-DF2's also tested for a magnet, and the other methods have spin only where it found one. Wavenumbers are with the slab held still, so by the reduced mass the stretch of a bond to one of its atoms is too low, by up to about half where that atom is much the lighter. Reactants and products are each at their lowest found, and apart, from runs that aren't among those timed here. For a metal complex that any cycle doses, a whole silane, H2, O2, O3 and N2O, that is only among the forms in which it lands from the gas. Free molecules and solids were relaxed in rev-vdW-DF2 too, in cells and meshes of their own, and each method has one cutoff for them and the slab. Atoms count as bonded within 1.22 times the sum of their covalent radii plus 0.1 Å, and hollows of different stacking aren't told apart.", "search": "The learned potential PET-MAD began 32 scans, and refined the lowest, which it also tried at 24 other places. Another learned potential climbed from 32 copies of the lowest tops. DFT tried 2 of the lowest paths, and a lower one may exist. Moves between sites and conformers are taken to be faster than the step. One calculator jumped between all these structures, which is the likely cause of any warning on its trajectory's energy.", "known_errors": ["Against 15 barriers of small molecules on Ru, Rh, Ir and NiAl, derived from measurements (three are those of functionals that match molecular beams, one of them RPBE), the mean absolute error was 0.41 eV (46% of the mean size) in rev-vdW-DF2, 0.50 (55%) in r²SCAN+rVV10, 0.35 (39%) in optB88-vdW and 0.16 (18%) in RPBE. On average rev-vdW-DF2 put the 7 from the gas 0.56 eV (77%) too low, the 5 splittings on the surface 0.29 eV (31%) too low and the 3 recombinations 0.28 eV (22%) too high. In rev-vdW-DF2, 29 differences between them of over 0.2 eV (0.87 on average) were 58% off, and 86% had the right sign. So rev-vdW-DF2 missed our pass mark (0.2 eV and 25%, with differences under 50% off and 85% right in sign). RPBE met it. Trends between faces are barely tested. No measured case had a halogen, a precursor or a large ligand, or was on Mo or a silicide.", "In all 26 whole reactions that were checked against tabulated enthalpies (of metal halides, carbonyls and RuO₄), all four methods put the way from the gaseous precursor to the film too far uphill, by a mean 1.6 to 1.9 eV a molecule (47% to 57% of the mean size). Their spread doesn't show this error, and how it's shared among the steps is unknown.", "A random 162 steps were searched again on PET-MAD alone, about three times as hard and from another seed. In rev-vdW-DF2 its top was over 0.1 eV lower (about 14% of a typical barrier) in 24, and that much higher in 11. Only 10 of the lower ones were converged saddles that lead to the products, and those were at most 0.5 eV lower.", "As a test of the program alone, VASP made r²SCAN+rVV10 single points on the same structures for 1099 steps of smaller fragments without spin. Its barriers differed from our DFT code's by a mean 0.004 eV (0.6% of their mean size), and by at most 0.03."], "outcome": "The top is a saddle that was converged on DFT's forces, with a negative curvature along its mode. DFT relaxations from its two sides gave the structures before and after it. Those could stop at 0.05 eV/Å, so either may be a shelf and no true minimum.", "top_above_the_reactants_eV": {"rev-vdW-DF2": 0.27, "r²SCAN+rVV10": 0.26, "optB88-vdW": 0.28, "RPBE": 0.19, "range": "0.09 eV, 36% of their mean size (0.02 eV without RPBE)"}, "top_above_the_free_molecule_eV": {"rev-vdW-DF2": -2.98, "r²SCAN+rVV10": -3.3, "optB88-vdW": -2.82, "RPBE": -1.1, "range": "2.20 eV, 86% of their mean size (0.48 eV without RPBE)", "signs": "agree"}, "reaction_energy_eV": {"rev-vdW-DF2": -0.08, "r²SCAN+rVV10": -0.08, "optB88-vdW": -0.08, "RPBE": -0.21, "range": "0.13 eV, 116% of their mean size (0.00 eV without RPBE)", "signs": "agree"}, "rates": {"about": "By transition-state theory, at kT/h over the highest in free energy of the top and the two sides, with no tunnelling, diffusion or count of equivalent paths. Where two fragments meet, a constant is per site, and is to be multiplied by both coverages. The adsorbate's atoms vibrate harmonically on a rigid slab, with imaginary modes and those under 50 cm⁻¹ raised to that, which understates the entropy of what is loosely bound.", "°C": [200, 300, 400], "forward": {"rev-vdW-DF2_zero_point_change_to_the_top_eV": -0.05, "rev-vdW-DF2_prefactor_over_the_top_at_300_°C_per_s": "1.8e+13", "log10_rate_constant_per_s": {"rev-vdW-DF2": [10.9, 11.3, 11.7], "r²SCAN+rVV10": [11.0, 11.4, 11.7], "optB88-vdW": [10.8, 11.2, 11.6], "RPBE": [11.7, 12.1, 12.3], "range": [0.9, 0.9, 0.7], "range_without_RPBE": [0.2, 0.2, 0.1]}}, "backward": {"rev-vdW-DF2_zero_point_change_to_the_top_eV": -0.01, "rev-vdW-DF2_prefactor_over_the_top_at_300_°C_per_s": "2.6e+12", "log10_rate_constant_per_s": {"rev-vdW-DF2": [8.7, 9.4, 9.9], "r²SCAN+rVV10": [8.9, 9.5, 10.0], "optB88-vdW": [8.6, 9.3, 9.8], "RPBE": [8.2, 9.0, 9.5], "range": [0.7, 0.5, 0.5], "range_without_RPBE": [0.3, 0.2, 0.2]}}, "from_the_gas": {"about": "Of an ideal gas that is trapped at every collision, and then either leaves or takes this step, on 15 sites a nm².", "collisions_per_site_and_s_at_10_Pa": [6300.0, 5700.0, 5300.0], "log10_chance_per_collision": {"rev-vdW-DF2": [0.0, 0.0, 0.0], "r²SCAN+rVV10": [0.0, 0.0, 0.0], "optB88-vdW": [0.0, 0.0, 0.0], "RPBE": [0.0, 0.0, 0.0], "range": [0.0, 0.0, 0.0], "range_without_RPBE": [0.0, 0.0, 0.0]}}}, "in_rev-vdW-DF2": {"apart": {"Ni(CH2CHCH2)(Cp)*": "Ni to 3 Ni and 2 Si; C to 2 Ni; C to 1 Ni (×5)", "Ni(CH2CHCH2)*": "Ni to 3 Ni and 2 Si; C to 1 Ni (×3)", "(Cp)*": "C to 1 Ni (×5)"}, "along_the_path": {"before": {"eV_against_the_top_on_the_structures_mesh": -0.27, "parting_Ni1–C14_Å": 2.08, "bonded": "Ni to 3 Ni and 2 Si; C to 2 Ni; C to 1 Ni (×5)"}, "top": {"eV_against_the_top_on_the_structures_mesh": 0.0, "parting_Ni1–C14_Å": 3.15, "bonded": "Ni to 4 Ni and 2 Si; C to 2 Ni; C to 1 Ni (×4)"}, "after": {"eV_against_the_top_on_the_structures_mesh": 0.0, "parting_Ni1–C14_Å": 3.38, "bonded": "Ni to 4 Ni and 2 Si; C to 1 Ni (×4); C to 2 Ni"}}, "at_the_top": {"bonds_to_the_slab_Å": {"Ni1–Si(s)": [2.28, 2.36], "Ni1–Ni(s)": [2.47, 2.57, 2.61, 2.67], "C2–Ni(s)": [2.04, 2.33], "C10–Ni(s)": [2.18], "C12–Ni(s)": [2.07], "C16–Ni(s)": [2.07], "C18–Ni(s)": [2.2]}, "own_bonds_Å": {"Ni1–C5": 2.23, "C2–C5": 1.46, "Ni1–C7": 2.02, "C5–C7": 1.41, "C10–C12": 1.44, "C12–C14": 1.43, "C14–C16": 1.42, "C10–C18": 1.5, "C16–C18": 1.45}, "bader_charge_e": -0.67, "bader_charges_e": {"Ni1": 0.06, "C2": -0.2, "C5": -0.09, "C7": -0.15, "C10": -0.17, "C12": -0.12, "C14": -0.04, "C16": -0.12, "C18": -0.17}, "work_function_eV": {"clean": 4.95, "with_it": 4.03}, "d_band_centre_of_the_bonded_atoms_when_clean_eV": -1.55, "largest_move_of_a_slab_atom_Å": 0.48, "wavenumbers_cm-1": "41 74 86 97 114 151 165 171 182 196 219 308 336 381 423 450 559 564 655 676 680 693 733 742 778 816 820 829 875 907 924 951 986 992 1014 1031 1036 1162 1200 1217 1230 1297 1353 1360 1368 1379 1454 2713 2941 2955 3006 3017 3035 3074 3078 3087 3140", "structure_Å": "Ni1 0.00 0.00 0.48; C2 -0.19 -2.97 1.65; H3 -1.21 -3.36 1.90; H4 0.59 -3.64 2.02; C5 0.02 -1.58 2.06; H6 1.01 -1.38 2.49; C7 -0.97 -0.57 2.17; H8 -0.81 0.26 2.85; H9 -2.02 -0.84 2.01; C10 2.57 3.72 1.43; H11 2.82 4.78 1.58; C12 1.43 3.09 2.06; H13 0.58 3.62 2.51; C14 1.79 1.76 2.40; H15 1.16 1.07 2.96; C16 3.14 1.51 2.06; H17 3.74 0.71 2.50; C18 3.67 2.69 1.42; H19 4.71 3.02 1.56; Ni(s) -0.27 -0.52 -1.92; Ni(s) 1.35 1.35 -1.37; Si(s) -0.80 1.85 -0.59; Si(s) 1.93 -0.77 -0.64; Ni(s) -2.34 0.11 -0.67; Ni(s) 0.32 -2.44 -0.25; Ni(s) -1.40 -4.20 0.08; Ni(s) 0.89 3.39 0.08; Ni(s) 3.41 0.97 0.08"}}, "doubts": ["Some of these results are doubtful; see the notes after them."], "notes_on_the_results": {"doubts": ["Ni(CH2CHCH2)(Cp)* has a ring that lies on the slab, and holds its Ni by only one carbon, so it's well on the way to splitting.", "On a rigid slab the saddle has no imaginary mode, so its lowest one is left out of the rates."]}, "run_times": ["a search for a fragment's poses with the learned potential PET-MAD (91 atoms): 1,487 s on 16 vCPUs (AMD EPYC).", "a search for a step's saddles with the learned potential PET-MAD (91 atoms): 764 s on 16 vCPUs (AMD EPYC).", "rev-vdW-DF2 search for a saddle and its ends in our DFT code, with the learned potential PET-MAD choosing the steps, 2 runs (91 atoms): 437 to 999 s each on 16 vCPUs (AMD EPYC).", "rev-vdW-DF2 relaxation of a slab in our DFT code (72 atoms): 23 s on 16 vCPUs (AMD EPYC).", "rev-vdW-DF2 single point on a slab in our DFT code, with a search for lower electronic states, 3 runs (72 to 91 atoms): 21 to 216 s each on 16 vCPUs (AMD EPYC).", "r²SCAN+rVV10 single point on a slab in our DFT code, with a search for lower electronic states, 2 runs (72 to 91 atoms): 89 to 156 s each on 16 vCPUs (AMD EPYC).", "optB88-vdW single point on a slab in our DFT code, with a search for lower electronic states, 2 runs (72 to 91 atoms): 32 to 68 s each on 16 vCPUs (AMD EPYC, Intel Xeon).", "RPBE single point on a slab in our DFT code, with a search for lower electronic states, 2 runs (72 to 91 atoms): 26 to 34 s each on 16 vCPUs (AMD EPYC).", "searches for saddles and their ends with a learned potential, and not DFT (91 atoms): 30 s on one shared H100.", "rev-vdW-DF2 force constants of an adsorbate by finite differences in our DFT code, 4 runs (91 atoms): 322 to 1,233 s each on 16 vCPUs (AMD EPYC, Intel Xeon)."]}